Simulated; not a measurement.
{"formula": "Hf", "space_group": "Im-3m", "property": "phonon-limited electrical resistivity", "method": {"name": "An attempt at harmonic phonons and their coupling to the electrons by linear response in PBEsol, with spin–orbit coupling", "program": "dft", "known_error": "In our tests on 16 heavy metals it gave 0.6 to 1.3 times the measured resistivities, and typically 0.85 times."}, "notes": ["The second relaxation has no spin–orbit coupling.", "It's in PBEsol since we don't run r²SCAN's linear response with spin–orbit coupling.", "The remaining notes are on the crystal's structure and ground state.", "A real form can lie above another if it is made at high pressure or temperature. DFT can also misrank two forms, as r²SCAN puts rutile above anatase, and hcp Co above bcc."], "structure": {"cell": {"a": 3.539}, "sites": [["Hf", "2a", 0, 0, 0]], "relaxed_in": "r²SCAN", "starting_structure": "a calculated one from the Materials Project"}, "values": {"resistivity_300K_microohm_cm": null}, "ground_state": {"method": "r²SCAN", "program": "dft", "energy_above_hull_meV_per_atom": 208, "magnetic_order": "none"}, "notes_on_the_results": {"notes": ["No value is given. In PBEsol it has an imaginary harmonic phonon, of 9.9i meV at q = (0.4, 0.4, 0) in the reciprocal axes of the cell that is given. The crystal may distort, or be held by its atoms' own motion, or the functional may be wrong. In that phonon, Hf has 100% of the atoms' mean square displacement. Of the mean square motion between Hf and its nearest neighbours (Hf), nearly all is across the bonds. For the linear response, the crystal was first relaxed again in PBEsol, where its volume is 4.1% smaller.", "The remaining notes are on the crystal's structure and ground state.", "Another structure of this formula, a measured one (COD 1539076) in space group P6_3/mmc, lies 208 meV per atom below the crystal."]}, "run_times": {"this_property": ["PBEsol single point (1 atom, 8×8×8 k-mesh): 4 s on 4 vCPUs (Intel Xeon).", "PBEsol relaxation, 2 runs (1 atom): 7 s (16×16×16 k-mesh, 5 steps) and 8 s (22×22×22 k-mesh, 4 steps) on 4 vCPUs (Intel Xeon).", "PBEsol+SOC DFPT electron–phonon coupling with its ground state, Boltzmann resistivity and Eliashberg equations, stopped early after an imaginary phonon (1 atom, 15×15×15 k-mesh, 5×5×5 q-mesh): 68 s on 60 vCPUs (Intel Xeon).", "Together these used 69 vCPU-minutes."]}}